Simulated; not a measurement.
{"formula": "Li2Ba3V2O7Cl4", "space_group": "C2/m", "property": "dielectric response", "method": {"name": "r²SCAN perturbation theory, at 0 K", "program": "dft", "known_error": "In our tests against measurements, in r²SCAN, electronic permittivities under 5, in transition metals' compounds, were typically 10% off (4 crystals), and static ones under 20 were 4% off (85, mostly measured at room temperature)."}, "notes": ["The indices and the reflectance, at normal incidence, hold well below the gap and above the vibrations, and the polarisability is by Clausius and Mossotti's relation. A single permittivity is a mean over directions, and the single index and the reflectance follow from the mean electronic permittivity. The principal indices are listed lowest first, and the birefringence is their spread.", "Tensors have x along a and y in the plane of a and b, and a Born tensor is that of the atom at its site's listed position, with a row for each direction of the field. An element's sites are numbered in the structure's order.", "The listed frequencies are harmonic, at Γ and transverse, with each degenerate set given once. Stability away from Γ wasn't calculated.", "The remaining notes are on the crystal's structure and ground state.", "In a chromate or an alkali metal's vanadate, the gap in r²SCAN can be too wide, as four were by 15 to 23% in our tests."], "values": {"static_permittivity": 12.2, "electronic_permittivity": 3.21, "ionic_permittivity": 9.01, "refractive_index": 1.79, "principal_refractive_indices": [1.773, 1.79, 1.809], "birefringence": 0.036, "reflectance_below_the_gap": 0.08, "electronic_polarisability_Å3_per_formula_unit": 33.9, "static_permittivity_tensor": [[10.2, 0, 0.25], [0, 17.0, 0], [0.25, 0, 9.44]], "electronic_permittivity_tensor": [[3.21, 0, 0.07], [0, 3.21, 0], [0.07, 0, 3.21]], "born_charges_e": [{"site": "Li1", "mean": 1.14, "tensor": [[1.12, 0.03, 0.05], [0.01, 1.15, 0], [0.02, 0.01, 1.15]]}, {"site": "Li2", "mean": 1.38, "tensor": [[1.43, 0, -0.11], [0, 1.29, 0], [0.02, 0, 1.42]]}, {"site": "Ba1", "mean": 2.83, "tensor": [[2.74, 0, -0.03], [0, 2.31, 0], [-0.02, 0, 3.44]]}, {"site": "Ba2", "mean": 2.67, "tensor": [[2.21, 0, 0.43], [0, 2.53, 0], [0.86, 0, 3.27]]}, {"site": "Ba3", "mean": 2.76, "tensor": [[3.32, 0, 0.1], [0, 2.69, 0], [-0.2, 0, 2.27]]}, {"site": "Ba4", "mean": 2.65, "tensor": [[2.46, 0, 0.32], [0, 3.1, 0], [0.31, 0, 2.38]]}, {"site": "V1", "mean": 3.57, "tensor": [[3.62, 0, -0.35], [0, 3.61, 0], [-0.05, 0, 3.48]]}, {"site": "V2", "mean": 3.48, "tensor": [[3.75, 0, 0.24], [0, 3.03, 0], [0.08, 0, 3.65]]}, {"site": "O1", "mean": -2.09, "tensor": [[-3.63, 0, 1.53], [0, -0.88, 0], [1.36, 0, -1.77]]}, {"site": "O2", "mean": -1.74, "tensor": [[-2.27, 0, -0.79], [0, -1.04, 0], [-0.81, 0, -1.91]]}, {"site": "O3", "mean": -1.69, "tensor": [[-1.32, 0, -0.36], [0, -0.59, 0], [-0.59, 0, -3.17]]}, {"site": "O4", "mean": -1.82, "tensor": [[-1.33, -0.06, 0.08], [0.08, -2.45, 0.73], [0.02, 0.69, -1.69]]}, {"site": "O5", "mean": -1.74, "tensor": [[-1.75, -0.79, -0.39], [-0.62, -2.28, -0.59], [-0.25, -0.52, -1.18]]}, {"site": "Cl1", "mean": -1.25, "tensor": [[-1.24, 0, -0.07], [0, -1.28, 0], [-0.04, 0, -1.22]]}, {"site": "Cl2", "mean": -1.27, "tensor": [[-1.38, 0, -0.05], [0, -1.28, 0], [-0.02, 0, -1.17]]}, {"site": "Cl3", "mean": -1.31, "tensor": [[-1.19, 0, -0.04], [0, -1.32, 0], [0, 0, -1.42]]}, {"site": "Cl4", "mean": -1.25, "tensor": [[-1.01, 0, -0.05], [0, -1.42, 0], [-0.05, 0, -1.32]]}], "infrared_active_frequencies_cm-1": [25, 53, 54, 67, 69, 75, 76, 78, 82, 94, 102, 103, 112, 115, 118, 131, 133, 144, 147, 152, 153, 156, 158, 161, 165, 170, 173, 177, 178, 189, 193, 248, 252, 258, 263, 275, 277, 312, 325, 342, 357, 360, 360, 368, 387, 404, 410, 420, 480, 494, 789, 843, 849, 878, 906, 916, 951], "permittivity_that_each_adds": [1.36, 0.11, 0.48, 0.21, 0.02, 0.0, 0.24, 2.04, 0.08, 0.19, 0.57, 0.07, 0.48, 0.05, 0.56, 0.39, 0.1, 0.07, 0.0, 0.01, 0.14, 0.07, 0.01, 0.04, 0.02, 0.03, 0.11, 0.01, 0.09, 0.05, 0.07, 0.14, 0.08, 0.01, 0.01, 0.0, 0.12, 0.02, 0.2, 0.01, 0.01, 0.04, 0.07, 0.07, 0.0, 0.02, 0.0, 0.07, 0.02, 0.07, 0.16, 0.07, 0.06, 0.09, 0.01, 0.0, 0.03], "other_optical_frequencies_cm-1": [39, 47, 63, 67, 68, 85, 101, 102, 112, 115, 117, 129, 130, 134, 138, 140, 145, 148, 157, 166, 171, 175, 190, 191, 199, 203, 210, 260, 269, 282, 326, 343, 346, 348, 357, 384, 388, 407, 423, 482, 494, 798, 844, 849, 890, 904, 917, 936], "highest_polar_longitudinal_frequency_cm-1": 972}, "structure": {"cell": {"a": 16.102, "b": 5.779, "c": 14.409, "beta": 90.33}, "sites": [["Li", "4e", 0.25, 0.25, 0], ["Li", "4i", 0.1973, 0, 0.3835], ["Ba", "2a", 0, 0, 0], ["Ba", "2c", 0, 0, 0.5], ["Ba", "4i", 0.3646, 0, 0.7727], ["Ba", "4i", 0.365, 0, 0.2204], ["V", "4i", 0.0032, 0, 0.2484], ["V", "4i", 0.1893, 0, 0.6268], ["O", "4i", 0.0882, 0, 0.6794], ["O", "4i", 0.0872, 0, 0.318], ["O", "4i", 0.1701, 0, 0.5128], ["O", "8j", 0.0022, 0.2327, 0.178], ["O", "8j", 0.242, 0.2352, 0.6647], ["Cl", "4i", 0.185, 0, 0.8794], ["Cl", "4i", 0.1878, 0, 0.1211], ["Cl", "4i", 0.3837, 0, 0.9985], ["Cl", "4i", 0.4957, 0, 0.3847]], "relaxed_in": "r²SCAN", "starting_structure": "a measured one from the Crystallography Open Database"}, "ground_state": {"method": "r²SCAN", "program": "dft", "energy_above_hull_meV_per_atom": 0, "magnetic_order": "none"}, "notes_on_the_results": {"notes": ["Of the 9.01 that the ions add to the mean permittivity, 2.04 comes from the vibration at 78 cm⁻¹ (kinetic energy 43% Ba, 36% Cl and 18% O) and 1.36 from that at 25 cm⁻¹ (73% Ba, 15% Cl and 11% O). The polar vibrations' mean frequency, weighted by what each adds and taken over inverse squares, is 54 cm⁻¹.", "The lowest optical vibration's kinetic energy is 73% Ba, 15% Cl and 11% O, and the highest one's 73% O and 26% V.", "The structure's symmetry forbids piezoelectricity."]}, "run_times": {"this_property": ["r²SCAN DFPT Γ-point phonons, permittivity and Born charges with their ground state (36 atoms, 16 k-points, further k-points of its own for the field's response): 3.8 min on 16 vCPUs (Intel Xeon)."]}}